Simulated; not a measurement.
{"formula": "Ba3SnP3", "space_group": "P2_1/c", "property": "spin–orbit splittings at the band edges", "method": {"name": "r²SCAN with spin–orbit coupling", "program": "dft", "known_error": "In our tests on 11 semiconductors with no atom heavier than tellurium, r²SCAN's split-off energies were typically 5% under the measured ones (in Carrier and Wei, arXiv:cond-mat/0403409), while its gaps are usually too narrow, and its spin splittings have had only one test against measurement (Sakano et al., arXiv:1205.3005)."}, "notes": ["The bands, and so the gap, were made self-consistent with spin–orbit coupling, with no atom moved.", "The crystal has an inversion, which with time reversal keeps every level twofold, so no band's spins are split.", "Coordinates of k are in the reciprocal axes of the conventional cell."], "caution": "The crystal's structure or ground state is in some doubt; see the notes after the results.", "values": {"r²SCAN_gap_without_the_coupling_eV": 1.05, "r²SCAN_gap_with_the_coupling_eV": 1.04, "valence_top_at": "near k = (0.14, 0, −0.35)", "conduction_bottom_at": "near k = (0.04, 0, −0.19)", "valence_spin_splitting_meV": 0, "valence_spin_splitting_coefficient_α_eV_Å": 0, "conduction_spin_splitting_meV": 0, "conduction_spin_splitting_coefficient_α_eV_Å": 0}, "structure": {"cell": {"a": 8.819, "b": 12.697, "c": 8.625, "beta": 114.23}, "sites": [["Ba", "4e", 0.0001, 0.1648, 0.0088], ["Ba", "4e", 0.2321, 0.5696, 0.2016], ["Ba", "4e", 0.4396, 0.2053, 0.821], ["Sn", "4e", 0.3354, 0.5062, 0.8616], ["P", "4e", 0.1664, 0.1322, 0.433], ["P", "4e", 0.2574, 0.6972, 0.8749], ["P", "4e", 0.3407, 0.0314, 0.0806]], "relaxed_in": "r²SCAN+rVV10", "starting_structure": "a calculated one from the Materials Project"}, "ground_state": {"method": "r²SCAN+rVV10", "program": "dft", "energy_above_hull_meV_per_atom": 0, "magnetic_order": "none"}, "notes_on_the_results": {"notes": ["Without the coupling, neither edge is a threefold level that lies clear of the other bands, so no split-off energy is given.", "The remaining notes are on the crystal's structure and ground state.", "At its size, the gap in r²SCAN+rVV10 is typically 20 to 40% too narrow, by our tests, and can be under half the real one."]}, "run_times": {"this_property": ["r²SCAN single point (28 atoms, 12 k-points): 24 s on 4 vCPUs (AMD EPYC).", "r²SCAN single point (28 atoms, 48 k-points): 22 s on 16 vCPUs (AMD EPYC).", "r²SCAN single point with band energies, 3 runs (28 atoms, 12 k-points): from 11 s (bands at 10 k-points) to 31 s (bands at 49 k-points) on 16 vCPUs (AMD EPYC), summing to 57 s.", "r²SCAN+SOC single point with band energies (28 atoms, 12 k-points, with a search for the band edges over many further k-points): 46 s on 16 vCPUs (AMD EPYC).", "Together these used 35 vCPU-minutes."]}}